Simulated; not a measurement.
{"series": "Cl on the dangling bonds in a stack of SiO₂ on Si(110)", "what_changes": "the site", "about": "These values are gathered from the members' own records, and the series may have further members that aren't given here. A pair of members is compared in the methods that have both. The methods disagree on it if two put it in opposite orders, each by more than any stated margin, and it's otherwise too close to tell if one is within that margin. Signs are counted likewise. A percentage is null where the mean size is within the margin. Agreement between methods doesn't show that they're right.", "quantities": [{"quantity": "the binding energy against the free atoms or radicals, in eV, with the Fermi level at mid-gap in Si", "methods_and_checks": ["Plane-wave PAW DFT, with waves that fade out about a cutoff of 510 eV and end at 561, the one k-point (¼, ¼, ¼) and 0.01 eV of Gaussian smearing. The meta-GGA r²SCAN and the screened hybrid HSE06 each relaxed all the atoms, at a fixed lattice. The learned potential PET-MAD proposed the forms. Each defect is in its lowest held charge, and a group such as OH is whole unless a note says otherwise. A layer's band edges are calculated apart, in the same functional on a k-mesh, and lined up by the potential at its inner atoms. They are the bulk material's, and lack a thin layer's confinement, though a monolayer's are those of the lone sheet. A crystal's have r²SCAN's shift from spin–orbit coupling, which nothing else has, and a glass's lie in the tails of its bands. Against 10 measured activation energies of H₂'s reaction with dangling bonds and of the H's loss, with zero-point terms, HSE06 was 0.35 eV off on average (16% of their size). That missed our marks, but beat predicting no change between like cases. The others' mean misses were: HISS 0.36 eV (17%), r²SCAN 0.39 eV (18%). At the Si and Ge of a channel, its barriers counted from H₂ in the gas were on average 0.33 eV too low (21%), and its energies to free an H atom 0.48 eV too high (18%). Some of the measured barriers count from H₂ dissolved in the oxide, which could move that first error by 0.1 eV (6%) either way. Those are all in Si, SiGe, SiC or SiO₂, and no other material's, passivant's or step's energy was checked. r²SCAN's anharmonic X–H stretches were on average 2.6% from 12 measured ones, some of them on free surfaces. That failed our check, as it did no better between like cases than predicting no change. Against 10 measured levels of dangling bonds at Si and SiC under SiO₂, HSE06 was 0.58 eV off on average (28% of the gap). That failed our check, as it did no better between like cases than predicting no change. On Si its +1/0 levels were on average 0.31 eV too low (28%), and its 0/−1 levels 0.13 eV too high (12%). On SiC those of a C adatom over a second-layer C, which may not be the measured centre, were 2.01 eV too high (62%). Against 46 measured levels of main-group defects in bulk crystals, placed in the middle of such stacks' channels, HSE06 gave a value for 43, and was 0.13 eV off on average (7% of the gap). That missed our marks, but beat predicting no change between like cases. Against 24 measured levels of transition metals placed likewise, HSE06 was 0.18 eV off on average (13% of the gap). That passed our check. Against 9 measured levels in insulators, which are less surely assigned, HSE06 gave a value for 7, and was 0.54 eV off on average (8% of the insulator's calculated gap), mostly too low. That missed our marks, but beat predicting no change between like cases. Against 36 measured valence offsets at insulators, HSE06 was 0.73 eV off on average (36% of their size), mostly too low. That missed our marks, but beat predicting no change between like cases. HSE06's isotropic hyperfine couplings were a median of 22% from 9 measured ones. That missed our marks, but beat predicting no change between like cases. For SiO₂ on Si(110), the HSE06 barrier for holes from Si into amorphous SiO₂, as a mean over its interfaces, is 0.91 eV (20%) under the median of 4 laboratories' measurements. For SiO₂ on Si(110), the HSE06 barrier for electrons from the valence edge of Si into amorphous SiO₂, as a mean over its interfaces, is 0.33 eV (8%) under the median of 2 laboratories' measurements."], "members": [{"member": "a dangling bond on Si, backed by three O, at H127, 4.3 Å into the amorphous SiO₂ from interface 2, Si(110) under SiO₂", "note": "At mid-gap HSE06 has the charge +1 when bare, and 0 with the passivant. The stack was built round an H atom at this site, so a larger passivant may have less room than one that was there as the insulator grew.", "HSE06": 4.39, "HISS": 4.38, "r²SCAN": 4.66}, {"member": "a dangling bond on Si, backed by three Si (a centre of the Pb family), at H124, 0.8 Å into the Si from interface 2, Si(110) under SiO₂", "note": "The stack was built round an H atom at this site, so a larger passivant may have less room than one that was there as the insulator grew.", "HSE06": 2.91, "HISS": 3.0, "r²SCAN": 3.05}, {"member": "a dangling bond on Si, backed by two O and one Si, at H123, 1.4 Å into the amorphous SiO₂ from interface 1, Si(110) under SiO₂", "note": "At mid-gap HSE06 has the charge +1 when bare, and 0 with the passivant. The stack was built round an H atom at this site, so a larger passivant may have less room than one that was there as the insulator grew.", "HSE06": 3.99, "HISS": 4.07, "r²SCAN": 4.21}], "agreement": {"margin": 0.05, "all methods": {"on_each_member's_sign": {"agree": 3, "disagree": 0}, "on_each_pair's_order": {"agree": 3, "disagree": 0}}, "HISS against HSE06": {"on_each_member's_sign": {"agree": 3, "disagree": 0}, "on_each_pair's_order": {"agree": 3, "disagree": 0}, "mean_difference": 0.0533, "mean_absolute_difference_as_percent_of_the_mean_size": 1.6, "mean_absolute_difference_in_changes_between_members_as_percent_of_their_mean_size": 6.8}, "r²SCAN against HSE06": {"on_each_member's_sign": {"agree": 3, "disagree": 0}, "on_each_pair's_order": {"agree": 3, "disagree": 0}, "mean_difference": 0.21, "mean_absolute_difference_as_percent_of_the_mean_size": 5.6, "mean_absolute_difference_in_changes_between_members_as_percent_of_their_mean_size": 8.8}}}, {"quantity": "the energy that passivation takes up, in eV, with atoms exchanged with their elements and the Fermi level at mid-gap in Si", "methods_and_checks": ["Plane-wave PAW DFT, with waves that fade out about a cutoff of 510 eV and end at 561, the one k-point (¼, ¼, ¼) and 0.01 eV of Gaussian smearing. The meta-GGA r²SCAN and the screened hybrid HSE06 each relaxed all the atoms, at a fixed lattice. The learned potential PET-MAD proposed the forms. Each defect is in its lowest held charge, and a group such as OH is whole unless a note says otherwise. A layer's band edges are calculated apart, in the same functional on a k-mesh, and lined up by the potential at its inner atoms. They are the bulk material's, and lack a thin layer's confinement, though a monolayer's are those of the lone sheet. A crystal's have r²SCAN's shift from spin–orbit coupling, which nothing else has, and a glass's lie in the tails of its bands. Against 10 measured activation energies of H₂'s reaction with dangling bonds and of the H's loss, with zero-point terms, HSE06 was 0.35 eV off on average (16% of their size). That missed our marks, but beat predicting no change between like cases. The others' mean misses were: HISS 0.36 eV (17%), r²SCAN 0.39 eV (18%). At the Si and Ge of a channel, its barriers counted from H₂ in the gas were on average 0.33 eV too low (21%), and its energies to free an H atom 0.48 eV too high (18%). Some of the measured barriers count from H₂ dissolved in the oxide, which could move that first error by 0.1 eV (6%) either way. Those are all in Si, SiGe, SiC or SiO₂, and no other material's, passivant's or step's energy was checked. r²SCAN's anharmonic X–H stretches were on average 2.6% from 12 measured ones, some of them on free surfaces. That failed our check, as it did no better between like cases than predicting no change. Against 10 measured levels of dangling bonds at Si and SiC under SiO₂, HSE06 was 0.58 eV off on average (28% of the gap). That failed our check, as it did no better between like cases than predicting no change. On Si its +1/0 levels were on average 0.31 eV too low (28%), and its 0/−1 levels 0.13 eV too high (12%). On SiC those of a C adatom over a second-layer C, which may not be the measured centre, were 2.01 eV too high (62%). Against 46 measured levels of main-group defects in bulk crystals, placed in the middle of such stacks' channels, HSE06 gave a value for 43, and was 0.13 eV off on average (7% of the gap). That missed our marks, but beat predicting no change between like cases. Against 24 measured levels of transition metals placed likewise, HSE06 was 0.18 eV off on average (13% of the gap). That passed our check. Against 9 measured levels in insulators, which are less surely assigned, HSE06 gave a value for 7, and was 0.54 eV off on average (8% of the insulator's calculated gap), mostly too low. That missed our marks, but beat predicting no change between like cases. Against 36 measured valence offsets at insulators, HSE06 was 0.73 eV off on average (36% of their size), mostly too low. That missed our marks, but beat predicting no change between like cases. HSE06's isotropic hyperfine couplings were a median of 22% from 9 measured ones. That missed our marks, but beat predicting no change between like cases. For SiO₂ on Si(110), the HSE06 barrier for holes from Si into amorphous SiO₂, as a mean over its interfaces, is 0.91 eV (20%) under the median of 4 laboratories' measurements. For SiO₂ on Si(110), the HSE06 barrier for electrons from the valence edge of Si into amorphous SiO₂, as a mean over its interfaces, is 0.33 eV (8%) under the median of 2 laboratories' measurements."], "members": [{"member": "a dangling bond on Si, backed by three O, at H127, 4.3 Å into the amorphous SiO₂ from interface 2, Si(110) under SiO₂", "note": "At mid-gap HSE06 has the charge +1 when bare, and 0 with the passivant. The stack was built round an H atom at this site, so a larger passivant may have less room than one that was there as the insulator grew.", "HSE06": -3.08, "HISS": -3.18, "r²SCAN": -3.36}, {"member": "a dangling bond on Si, backed by three Si (a centre of the Pb family), at H124, 0.8 Å into the Si from interface 2, Si(110) under SiO₂", "note": "The stack was built round an H atom at this site, so a larger passivant may have less room than one that was there as the insulator grew.", "HSE06": -1.6, "HISS": -1.79, "r²SCAN": -1.75}, {"member": "a dangling bond on Si, backed by two O and one Si, at H123, 1.4 Å into the amorphous SiO₂ from interface 1, Si(110) under SiO₂", "note": "At mid-gap HSE06 has the charge +1 when bare, and 0 with the passivant. The stack was built round an H atom at this site, so a larger passivant may have less room than one that was there as the insulator grew.", "HSE06": -2.69, "HISS": -2.86, "r²SCAN": -2.91}], "agreement": {"margin": 0.05, "all methods": {"on_each_member's_sign": {"agree": 3, "disagree": 0}, "on_each_pair's_order": {"agree": 3, "disagree": 0}}, "HISS against HSE06": {"on_each_member's_sign": {"agree": 3, "disagree": 0}, "on_each_pair's_order": {"agree": 3, "disagree": 0}, "mean_difference": -0.153, "mean_absolute_difference_as_percent_of_the_mean_size": 6.2, "mean_absolute_difference_in_changes_between_members_as_percent_of_their_mean_size": 6.1}, "r²SCAN against HSE06": {"on_each_member's_sign": {"agree": 3, "disagree": 0}, "on_each_pair's_order": {"agree": 3, "disagree": 0}, "mean_difference": -0.217, "mean_absolute_difference_as_percent_of_the_mean_size": 8.8, "mean_absolute_difference_in_changes_between_members_as_percent_of_their_mean_size": 8.8}}}]}